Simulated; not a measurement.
{"formula": "La2YbNiPt2Pb3", "space_group": "Amm2", "property": "plasma frequency and Fermi velocity", "method": {"name": "r²SCAN", "program": "The DFT code and BoltzTraP2 26.3.1", "known_error": "In our tests on 28 metals, its plasma frequencies missed the measured ones by 13% in the median and were mostly too high, most of all in the magnets Fe and FeSn, at 1.7 and 2.6 times the measured."}, "notes": ["BoltzTraP2 interpolated the bands from 2712 irreducible k-points. The sums over the Fermi surface are at 300 K, without spin–orbit coupling, averaged over magnetic domains. The plasma frequency is Drude's, unscreened. All electrons are taken to have one mean free path λ, which isn't calculated. Correlations that make electrons heavier are left out.", "These are the figures of the magnetic order that is given, and can change much with that order.", "The remaining notes are on the crystal's structure and ground state.", "r²SCAN binds trivalent Yb too weakly, by about 0.6 eV for each Yb atom beyond its usual error, and divalent YbCl₂ by 0.4, in our tests against measurement. It also puts Yb's filled 4f levels too high, which narrows the gap of a compound of divalent Yb or closes it."], "caution": "The crystal's structure or ground state is in some doubt; see the notes after the results.", "structure": {"cell": {"a": 4.025, "b": 13.533, "c": 7.802}, "sites": [["La", "4d", 0, 0.2072, 0], ["Yb", "2a", 0, 0, 0.3822], ["Ni", "2a", 0, 0, 0.793], ["Pt", "4e", 0.5, 0.1654, 0.2927], ["Pb", "2b", 0.5, 0, 0.0432], ["Pb", "4e", 0.5, 0.1195, 0.6665]], "relaxed_in": "r²SCAN", "starting_structure": "a calculated one from the Open Quantum Materials Database"}, "values": {"plasma_frequency_eV": 2.19, "rms_fermi_velocity_1e5_m_per_s": 2.23, "resistivity_times_mean_free_path_1e-16_ohm_m2": 28.9, "lowest_plasma_frequency_eV": 1.53, "highest_plasma_frequency_eV": 3.06, "resistivity_times_mean_free_path_along_best_axis_1e-16_ohm_m2": 16.0, "resistivity_times_mean_free_path_along_worst_axis_1e-16_ohm_m2": 49.9}, "ground_state": {"method": "r²SCAN", "program": "dft", "energy_above_hull_meV_per_atom": 4, "magnetic_order": "antiferromagnetic", "kind_of_order_is_decided_in_this_method": false}, "notes_on_the_results": {"notes": ["The plasma frequency is 3.06 eV along a, 1.65 along c and 1.53 along b, with a root mean square of 2.19. On their own k-mesh, these sums have 0.88 states per eV and atom at the Fermi level.", "The resistivity times λ is 16.0 × 10⁻¹⁶ Ω m² along a, 47.5 along c and 49.9 along b, with a harmonic mean of 28.9.", "The remaining notes are on the crystal's structure and ground state.", "The magnetic order is undecided, since the lowest states are too close to rank with confidence. DFT often gives a metal weak moments that the real one lacks, so this one's may not be real.", "Spin–orbit coupling takes the ground state's density of states at the Fermi level from 0.78 to 1.24 per eV per atom. So large a change may come from a sharp peak, and is then unreliable.", "Spin–orbit coupling takes the ground state's largest spin moment from 0.24 to 0.16 μB."]}, "run_times": {"this_property": ["r²SCAN single point with band energies, 20 runs (18 atoms, 240 k-points, spin-polarised): from 59 s (bands at 55 k-points) to 8.2 min (bands at 301 k-points) on 16 vCPUs, summing to 79 min.", "BoltzTraP2, band interpolation and Boltzmann transport, 5 runs (18 atoms): from 7 s (32 bands, 55 irreducible k-points) to 63 s (34 bands, 2,712 irreducible k-points) on 4 vCPUs (AMD EPYC), summing to 99 s.", "Together these used 21 vCPU-hours."]}}